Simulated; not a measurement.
{"formula": "CsTl2HCl4", "space_group": "Fmm2", "property": "effective masses", "method": {"name": "r²SCAN+rVV10 without spin–orbit coupling or phonons, as the bare bands' conductivity masses, averaged over each edge's carriers at 300 K", "program": "The DFT code and BoltzTraP2 26.3.1", "known_error": "Without spin–orbit coupling, masses in compounds of Tl, Pb, Bi, Po or At can be far off, and in our tests on two lead chalcogenides were about four times the measured ones or more."}, "notes": ["A carrier's mass is the harmonic mean over directions.", "The distance to the next band is the least at one k-point, among the states within 0.1 eV of the edge.", "Spin–orbit coupling on its heavy atoms can change the masses markedly.", "Coordinates of k are in the reciprocal axes of the conventional cell.", "The remaining notes are on the crystal's structure and ground state.", "Without spin–orbit coupling, the gap in r²SCAN+rVV10 of a halide of Tl or Pb is typically about 10% too narrow.", "With spin–orbit coupling a gap in r²SCAN+rVV10 is usually too narrow, so it needn't be nearer the real one than the gap without."], "caution": "The crystal's structure or ground state is in some doubt; see the notes after the results.", "values": {"electron_mass_mₑ": 0.4, "electron_masses_by_direction_mₑ": {"along c": 0.23, "along a": 0.34, "along b": 8.2}, "electron_density_of_states_mass_mₑ": 0.96, "effective_density_of_conduction_states_at_300_K_per_cm3": 2.4e+19, "conduction_bottom_at": "zone-boundary point k = (1, 0, 0)", "distance_to_the_next_conduction_band_eV": 0.83, "hole_mass_mₑ": 0.57, "hole_masses_by_direction_mₑ": {"along a": 0.3, "along c": 0.67, "along b": 2.4}, "hole_density_of_states_mass_mₑ": 0.74, "effective_density_of_valence_states_at_300_K_per_cm3": 1.6e+19, "valence_top_at": "zone-boundary point k = (0, 0, 1)", "distance_to_the_next_valence_band_eV": 0.5}, "structure": {"cell": {"a": 9.758, "b": 12.341, "c": 7.792}, "sites": [["Cs", "4a", 0, 0, 0], ["Tl", "8b", 0.25, 0.25, 0.0204], ["H", "4a", 0, 0, 0.5818], ["Cl", "8c", 0, 0.2738, 0.7659], ["Cl", "8d", 0.1593, 0, 0.5944]], "relaxed_in": "r²SCAN+rVV10", "starting_structure": "a calculated one from the Alexandria database"}, "ground_state": {"method": "r²SCAN+rVV10", "program": "dft", "energy_above_hull_meV_per_atom": 83, "magnetic_order": "none"}, "notes_on_the_results": {"notes": ["The remaining notes are on the crystal's structure and ground state.", "The crystal's relaxation moved far from the starting structure."]}, "run_times": {"this_property": ["r²SCAN+rVV10 single point with band energies, 2 runs (8 atoms, 36 k-points): 8 s (bands at 1 k-point) and 13 s (bands at 48 k-points) on 4 vCPUs (Intel Xeon).", "r²SCAN+rVV10 single point with band energies, 5 runs (8 atoms, 36 k-points): from 8 s (bands at 255 k-points) to 18 s (bands at 320 k-points) on 16 vCPUs (Intel Xeon), summing to 54 s.", "BoltzTraP2, band interpolation and Boltzmann transport (8 atoms, 2 bands, 648 irreducible k-points): 17 s on 4 vCPUs (Intel Xeon).", "Together these used 17 vCPU-minutes."]}}